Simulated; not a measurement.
{"formula": "Fe2(SeO3)3", "space_group": "P6_3/m", "property": "band gap", "method": {"name": "HSE06, without phonons or spin–orbit coupling", "program": "dft", "known_error": "In our tests on 44 magnetic insulators of 3d metals, HSE06 missed the measured gap, mostly an edge of absorption, by 0.7 eV on average, and was usually too wide."}, "notes": ["Excitations within a partly filled d shell can absorb light far below this gap.", "The remaining notes are on the crystal's structure and ground state.", "r²SCAN+U can choose the wrong magnetic order, or give one to a crystal that really has none."], "values": {"band_gap_eV": 3.66, "gap_type": "indirect", "valence_top_at": "M", "conduction_bottom_at": "Γ", "least_direct_gap_eV": 3.71, "least_direct_gap_at": "Γ", "sizes_of_the_largest_moments_within_atomic_spheres_μB": {"Fe": 4.0}}, "structure": {"cell": {"a": 7.942, "c": 7.371}, "sites": [["Fe", "4f", "1/3", "2/3", 0.0467], ["Se", "6h", 0.3056, 0.0331, 0.25], ["O", "6h", 0.1203, 0.5221, 0.25], ["O", "12i", 0.1781, 0.7599, 0.5706]], "relaxed_in": "r²SCAN+U (U = 2.5 eV on Fe)", "starting_structure": "a measured one from the Crystallography Open Database"}, "ground_state": {"method": "r²SCAN+U", "program": "dft", "energy_above_hull_meV_per_atom": 0, "band_gap_eV": 2.71, "magnetic_order": "antiferromagnetic"}, "run_times": {"this_property": ["HSE06 single point with band energies (28 atoms, 3×3×3 k-mesh, bands at 4 k-points, spin-polarised): 1.8 min on 16 vCPUs (AMD EPYC)."]}}